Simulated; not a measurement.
{"formula": "Mn3OF5", "space_group": "C2/m", "property": "phonon spectrum", "method": {"name": "harmonic phonons by finite displacements in r²SCAN+U", "program": "The DFT code for the forces and phonopy 4.13 for the interpolation, with our own scripts for the force constants and sums", "known_error": "In our tests of r²SCAN on magnetic insulators, mostly with a U, the highest optical frequency at Γ, without any longitudinal shift, was typically 1% from the measured one and at worst 35% (17 crystals), and the entropy, which lacks the spins' part, up to 22% too low (4)."}, "notes": ["The force constants are from frozen waves at 6 distinct wavevectors, on a superlattice that is at least 11 Å across.", "The LO–TO splitting is from Born charges and ε∞ found by perturbation theory with PBEsol+U, on the crystal as relaxed in PBEsol+U, with a U of 3.9 eV on Mn, so the longitudinal modes and the highest frequency are less sure than the rest.", "The sums over the modes are given whether or not the crystal survives to each temperature, and leave out anharmonicity, thermal expansion and the spins' part.", "An instability between the calculated wavevectors could be missed, as could a weak one to a uniform strain.", "The Debye temperature is that of a Debye spectrum with the same mean frequency, and can lie far from the usual one, which rests on the sound waves.", "The dispersion's lines are in the reciprocal axes of the conventional cell, and run from Γ up to the wave that doubles the primitive cell. A point with * is interpolated, which is least sure for the lowest branches, and can make a real mode imaginary. At ζ = 0 the longitudinal modes have their shift for that direction.", "Wavevectors q are in the reciprocal axes of the conventional cell.", "The remaining notes are on the crystal's structure and ground state.", "In our tests on five chlorides and bromides, the gap in r²SCAN with a U was up to 1.5 eV too narrow. We have tested no fluoride, whose gap may be several eV too narrow.", "r²SCAN+U can choose the wrong magnetic order, or give one to a crystal that really has none."], "values": {"has_imaginary_modes": false, "highest_frequency_cm-1": 627, "optical_frequencies_at_gamma_cm-1": [59, 70, 94, 105, 124, 130, 132, 135, 140, 156, 157, 159, 162, 175, 189, 198, 199, 212, 220, 225, 242, 249, 249, 252, 256, 258, 264, 271, 277, 281, 293, 307, 324, 324, 330, 334, 338, 339, 353, 378, 379, 385, 399, 408, 425, 444, 461, 477, 556, 582, 625], "frequencies_at_zone_boundary_cm-1": {"q = (0, 0, 1/2)": [50, 57, 72, 78, 82, 87, 104, 111, 133, 138, 150, 159, 162, 168, 176, 178, 181, 188, 189, 201, 202, 209, 221, 227, 232, 237, 253, 258, 261, 265, 270, 280, 282, 284, 315, 321, 327, 329, 341, 346, 363, 374, 374, 375, 388, 399, 430, 437, 446, 467, 493, 557, 593, 625], "q = (1, 0, 0)": [59, 68, 78, 92, 93, 103, 103, 117, 124, 136, 138, 146, 157, 162, 169, 175, 176, 181, 187, 193, 202, 215, 225, 226, 242, 250, 252, 253, 258, 264, 281, 288, 290, 296, 310, 314, 321, 326, 335, 343, 366, 367, 383, 390, 394, 395, 429, 433, 445, 458, 496, 561, 590, 626], "q = (1, 0, 1/2)": [68, 73, 103, 109, 111, 117, 118, 120, 133, 142, 152, 158, 160, 163, 166, 173, 176, 176, 179, 187, 188, 189, 192, 223, 246, 252, 258, 259, 268, 269, 270, 281, 293, 296, 316, 323, 332, 336, 341, 341, 367, 369, 372, 375, 375, 398, 428, 436, 438, 463, 496, 560, 588, 626], "q = (1/2, 1/2, 0)": [72, 73, 97, 98, 100, 107, 115, 116, 136, 142, 150, 153, 155, 159, 159, 163, 169, 177, 178, 185, 194, 196, 206, 228, 234, 246, 250, 263, 269, 271, 274, 286, 289, 292, 310, 314, 328, 337, 341, 347, 363, 381, 381, 388, 395, 406, 428, 440, 449, 461, 492, 559, 594, 625], "q = (1/2, 1/2, 1/2)": [82, 89, 91, 105, 107, 112, 117, 119, 129, 133, 136, 139, 142, 152, 163, 166, 169, 189, 191, 211, 215, 216, 231, 231, 240, 242, 244, 249, 255, 257, 273, 279, 296, 300, 304, 306, 319, 334, 341, 347, 352, 373, 379, 382, 404, 404, 421, 440, 445, 459, 497, 562, 589, 626]}, "dispersion_cm-1": {"(ζ, 0, 0)": {"ζ = 0": [0, 0, 0, 59, 70, 95, 105, 124, 130, 132, 135, 140, 156, 157, 162, 166, 175, 190, 198, 199, 212, 220, 225, 242, 249, 249, 252, 256, 259, 264, 277, 277, 285, 307, 313, 324, 329, 330, 334, 339, 353, 363, 379, 385, 395, 408, 411, 444, 461, 467, 477, 559, 608, 625], "ζ = 1/2*": [56, 63, 76, 83, 84, 89, 121, 127, 128, 135, 147, 150, 159, 160, 166, 168, 170, 180, 183, 185, 188, 199, 211, 239, 239, 244, 254, 255, 264, 277, 281, 286, 296, 296, 310, 317, 330, 333, 337, 349, 369, 369, 375, 384, 391, 401, 421, 438, 448, 460, 490, 560, 600, 626], "ζ = 1": [59, 68, 78, 92, 93, 103, 103, 117, 124, 136, 138, 146, 157, 162, 169, 175, 176, 181, 187, 193, 202, 215, 225, 226, 242, 250, 252, 253, 258, 264, 281, 288, 290, 296, 310, 314, 321, 326, 335, 343, 366, 367, 383, 390, 394, 395, 429, 433, 445, 458, 496, 561, 590, 626]}, "(0, ζ, 0)": {"ζ = 0": [0, 0, 0, 59, 70, 94, 105, 124, 130, 132, 136, 139, 156, 157, 159, 162, 175, 189, 199, 209, 212, 220, 225, 242, 249, 249, 256, 257, 258, 264, 271, 281, 293, 307, 311, 324, 324, 334, 335, 338, 339, 355, 378, 385, 399, 408, 425, 444, 461, 477, 499, 556, 582, 625], "ζ = 1/2*": [40, 67, 93, 106, 107, 108, 115, 121, 123, 132, 133, 140, 144, 152, 156, 165, 178, 178, 188, 200, 202, 217, 225, 231, 235, 242, 250, 258, 259, 271, 273, 287, 301, 302, 303, 311, 313, 325, 338, 348, 348, 364, 389, 398, 403, 417, 421, 431, 457, 482, 486, 558, 585, 625], "ζ = 1": [59, 68, 78, 92, 93, 103, 103, 117, 124, 136, 138, 146, 157, 162, 169, 175, 176, 181, 187, 193, 202, 215, 225, 226, 242, 250, 252, 253, 258, 264, 281, 288, 290, 296, 310, 314, 321, 326, 335, 343, 366, 367, 383, 390, 394, 395, 429, 433, 445, 458, 496, 561, 590, 626]}, "(0, 0, ζ)": {"ζ = 0": [0, 0, 0, 59, 70, 96, 105, 125, 130, 132, 135, 140, 156, 157, 162, 168, 175, 193, 198, 199, 212, 220, 226, 242, 249, 249, 252, 256, 259, 264, 273, 277, 282, 307, 321, 324, 330, 330, 334, 339, 353, 366, 379, 385, 398, 404, 408, 444, 444, 461, 477, 562, 601, 625], "ζ = 1/4*": [29, 43, 61, 72, 76, 92, 96, 119, 122, 138, 139, 144, 163, 168, 173, 177, 181, 185, 191, 201, 203, 219, 223, 233, 238, 244, 253, 255, 263, 267, 276, 276, 278, 298, 313, 325, 328, 329, 339, 347, 358, 368, 377, 379, 390, 399, 424, 440, 445, 465, 484, 560, 597, 625], "ζ = 1/2": [50, 57, 72, 78, 82, 87, 104, 111, 133, 138, 150, 159, 162, 168, 176, 178, 181, 188, 189, 201, 202, 209, 221, 227, 232, 237, 253, 258, 261, 265, 270, 280, 282, 284, 315, 321, 327, 329, 341, 346, 363, 374, 374, 375, 388, 399, 430, 437, 446, 467, 493, 557, 593, 625]}}, "density_of_states": {"bin_width_cm-1": 40, "percent_of_modes": [0, 3, 10, 12, 12, 8, 11, 9, 9, 8, 5, 4, 2, 1, 3, 2]}, "mean_frequency_cm-1": 269, "mean_frequency_by_element_cm-1": {"Mn": 226, "O": 407, "F": 266}, "debye_temperature_of_the_mean_frequency_K": 515, "widest_gap_cm-1": 57, "branch_groups": [{"branches": 51, "range_cm-1": [0, 499], "kinetic_energy_percent": {"F": 59, "Mn": 34}}, {"branches": 1, "range_cm-1": [556, 573], "kinetic_energy_percent": {"O": 73, "Mn": 23}}, {"branches": 1, "range_cm-1": [582, 615], "kinetic_energy_percent": {"O": 72, "Mn": 24}}, {"branches": 1, "range_cm-1": [625, 627], "kinetic_energy_percent": {"O": 94}}], "zero_point_energy_meV_per_atom": 49.9, "vibrational_free_energy_meV_per_atom": {"50 K": 50, "100 K": 48, "200 K": 36, "298 K": 16, "600 K": -87, "1000 K": -281}, "vibrational_entropy_J_per_K_mol_atoms": {"50 K": 1.5, "100 K": 6.1, "200 K": 16.1, "298 K": 24.0, "600 K": 40.0, "1000 K": 52.4}, "isochoric_heat_capacity_J_per_K_mol_atoms": {"50 K": 3.6, "100 K": 10.3, "200 K": 18.2, "298 K": 21.3, "600 K": 23.9, "1000 K": 24.6}, "isochoric_specific_heat_at_298_K_J_per_g_K": 0.695, "mean_on_site_force_constant_N_per_m": {"Mn": 214, "O": 187, "F": 94}, "rms_displacement_along_one_axis_at_298_K_Å": {"Mn": 0.087, "O": 0.098, "F": 0.113}, "rms_displacement_along_one_axis_at_0_K_Å": {"Mn": 0.043, "O": 0.06, "F": 0.065}, "rms_displacement_by_axis_at_298_K_Å": {"Mn": {"a": 0.083, "b": 0.094, "c": 0.086}, "O": {"a": 0.082, "b": 0.125, "c": 0.081}, "F": {"a": 0.115, "b": 0.112, "c": 0.123}}}, "structure": {"cell": {"a": 9.264, "b": 7.018, "c": 7.426, "beta": 111.41}, "sites": [["Mn", "2a", 0, 0, 0], ["Mn", "2c", 0, 0, 0.5], ["Mn", "4i", 0.3406, 0, 0.8225], ["Mn", "4i", 0.3518, 0, 0.3452], ["O", "4i", 0.4358, 0, 0.6188], ["F", "4g", 0, 0.2958, 0], ["F", "4i", 0.1273, 0, 0.3107], ["F", "4i", 0.2508, 0, 0.0551], ["F", "8j", 0.162, 0.1923, 0.6813]], "relaxed_in": "r²SCAN+U (U = 1.7 eV on Mn)", "starting_structure": "a calculated one from the Materials Project"}, "ground_state": {"method": "r²SCAN+U", "program": "dft", "energy_above_hull_meV_per_atom": 21, "magnetic_order": "antiferromagnetic"}, "notes_on_the_results": {"notes": ["The optical frequencies at Γ are without the shift of the longitudinal modes, which takes none above the highest.", "The zone's boundary is listed only where a wave doubles the cell. The softest mode there has 61% of its kinetic energy on Mn and 38% on F, and moves the atoms mostly along b. Mn moves furthest.", "The forces are those of its calculated antiferromagnetic order at 0 K."]}, "run_times": {"this_property": ["r²SCAN+U single point, 152 runs (spin-polarised): from 39 s (36 atoms, 72 k-points) to 8.2 min (72 atoms, 36 k-points) on 16 vCPUs, summing to 7.2 h.", "PBEsol+U single point, 2 runs (36 atoms, 24 k-points, spin-polarised): 14 to 37 s each on 4 vCPUs (AMD EPYC).", "PBEsol+U single point (36 atoms, 100 k-points, spin-polarised): 26 s on 16 vCPUs (AMD EPYC).", "PBEsol+U search for the lowest filling of the orbitals (36 atoms, 6 k-points, spin-polarised, light settings): 17 s on 4 vCPUs (AMD EPYC).", "PBEsol+U relaxation (36 atoms, 24 k-points, spin-polarised, 5 steps): 18 s on 16 vCPUs (AMD EPYC).", "PBEsol+U single point with band energies, 3 runs (36 atoms, 100 k-points, spin-polarised): from 38 s (bands at 20 k-points) to 49 s (bands at 53 k-points) on 16 vCPUs (AMD EPYC), summing to 2.3 min.", "PBEsol+U DFPT permittivity and Born charges with their ground state (36 atoms, 60 k-points, further k-points of its own for the field's response, spin-polarised): 12 min on 16 vCPUs (Intel Xeon).", "phonopy, phonon spectrum and thermal properties from given force constants (18 atoms): 4 s on 4 vCPUs (AMD EPYC).", "phonopy, phonon density of states from given force constants (18 atoms): 2 s on 4 vCPUs (AMD EPYC).", "phonopy, phonon dispersion from given force constants (18 atoms): 1 s on 4 vCPUs (AMD EPYC).", "Together these used 119 vCPU-hours."]}}